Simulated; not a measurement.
{"formula": "Sc4MgRuGa2", "space_group": "R-3m", "property": "Mössbauer parameters", "of": {"nucleus": "99Ru"}, "method": {"name": "r²SCAN", "program": "dft", "known_error": "In our tests its isomer shifts missed 11 measured ones by 0.06 mm/s on average, of a range of 1.9."}, "notes": ["The parameters are for atoms at rest. Velocities are for the γ ray of 89.4 keV. The coupling is eQVzz, for the excited level's tabulated quadrupole moment Q of +231 mb (Stone, IAEA, INDC(NDS)-0833, 2021).", "The isomer shift is against Ru metal, from the density at the nucleus by a straight line that is fitted to the measured shifts of 11 sites. Four of those are complex ions, which we calculated in salts of our own choice. We haven't compared this nucleus's calculated couplings with measured ones."], "values": {"sites": {"Ru": {"isomer_shift_mm_per_s": 0.16, "quadrupole_coupling_mm_per_s": 0.49, "Vzz_1e21_V_per_m2": 6.37, "asymmetry": 0, "Vzz_axis": "along c (towards a neighbouring Sc)"}}}, "structure": {"cell": {"a": 4.741, "c": 23.154}, "sites": [["Sc", "6c", 0, 0, 0.1318], ["Sc", "6c", 0, 0, 0.385], ["Mg", "3a", 0, 0, 0], ["Ru", "3b", 0, 0, 0.5], ["Ga", "6c", 0, 0, 0.2574]], "relaxed_in": "r²SCAN", "starting_structure": "a calculated one from the Alexandria database"}, "ground_state": {"method": "r²SCAN", "program": "dft", "energy_above_hull_meV_per_atom": 38, "magnetic_order": "none"}, "notes_on_the_results": {"notes": ["By Löwdin's projections, Ru's d orbitals hold 7.53 electrons, and dxy + dx²−y² − (dxz + dyz)/2 − dz² is +0.07, with z along the axis of Vzz. These counts move charge from anions to cations, so they compare only between sites with like neighbours, and to about 0.03 electron. A positive imbalance makes Vzz more positive, but uneven p orbitals, which aren't counted, often outweigh it."]}, "run_times": {"this_property": ["r²SCAN single point with electric field gradients, 2 runs (8 atoms): 15 s (1,372 k-points) and 18 s (2,916 k-points) on 16 vCPUs (Intel Xeon).", "r²SCAN single point (8 atoms, 784 k-points): 12 s on 4 vCPUs (AMD EPYC).", "Together these used 9.6 vCPU-minutes."]}}